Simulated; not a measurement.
{"formula": "IrInGa", "space_group": "Pnma", "property": "electric field gradients and quadrupole couplings", "method": {"name": "r²SCAN", "program": "dft", "known_error": "These runs use's own PAW data, which differ from the ground state's."}, "notes": ["The gradients are for atoms at rest. Vzz is the tensor's principal value of largest size. A coupling is the size of eQVzz/h, for the isotope's tabulated quadrupole moment Q (Stone, IAEA, INDC(NDS)-0833, 2021).", "Spin–orbit coupling is left out, which can move the gradients at and beside Ir and In. In our tests it moved some heavy elements' by next to nothing, and Bi's in Bi₂Se₃ by over half."], "caution": "Some of these results are doubtful; see the notes after them.", "values": {"sites": {"Ir": {"Vzz_1e21_V_per_m2": -12.6, "asymmetry": 0.54, "Vzz_axis": "at 66° to its shortest bond (to Ga)", "isotope": "191Ir", "quadrupole_coupling_size_MHz": 249, "highest_NQR_line_MHz": 130}, "In": {"Vzz_1e21_V_per_m2": -4.91, "asymmetry": 0.44, "isotope": "115In", "quadrupole_coupling_size_MHz": 91.6, "highest_NQR_line_MHz": 15.0}, "Ga": {"Vzz_1e21_V_per_m2": -4.91, "asymmetry": 0.4, "isotope": "69Ga", "quadrupole_coupling_size_MHz": 20.3, "highest_NQR_line_MHz": 10.4}}}, "structure": {"cell": {"a": 6.352, "b": 3.9, "c": 8.29}, "sites": [["Ir", "4c", 0.2349, 0.25, 0.1502], ["In", "4c", 0.45, 0.25, 0.846], ["Ga", "4c", 0.3619, 0.25, 0.4541]], "relaxed_in": "r²SCAN", "starting_structure": "a calculated one from the Alexandria database"}, "ground_state": {"method": "r²SCAN", "program": "dft", "energy_above_hull_meV_per_atom": 3, "magnetic_order": "none"}, "notes_on_the_results": {"notes": ["By Löwdin's projections in the DFT code, Ir's d orbitals hold 8.19 electrons, and dxy + dx²−y² − (dxz + dyz)/2 − dz² is +0.09, with z along the axis of Vzz. These counts move charge from anions to cations, so they compare only between sites with like neighbours, and to about 0.03 electron. A positive imbalance makes Vzz more positive, but uneven p orbitals, which aren't counted, often outweigh it.", "The gradient at Ir is less sure than the known error says.", "At In and Ga, a coarser mesh of k-points may change the gradient by up to a quarter, or by 0.04 × 10²¹ V/m² where it is small."]}, "run_times": {"this_property": ["r²SCAN single point with electric field gradients (12 atoms, 936 k-points): 52 s on 4 vCPUs (Intel Xeon).", "r²SCAN single point with electric field gradients on a coarser k-mesh as a check (12 atoms, 432 k-points): 21 s on 4 vCPUs (Intel Xeon).", "r²SCAN single point (12 atoms, 432 k-points): 45 s on 4 vCPUs (AMD EPYC).", "Together these used 7.9 vCPU-minutes."]}}